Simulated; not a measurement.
{"formula": "Ag5AuF8", "space_group": "I-4", "property": "Mössbauer parameters", "of": {"nucleus": "197Au"}, "method": {"name": "r²SCAN", "program": "dft", "known_error": "Those of linear gold(I) were 11 to 38% too small, and those of square-planar gold(III) up to 1.9 mm/s off, most of all where the measured one is near zero."}, "notes": ["Spin–orbit coupling is left out, which can move the gradients at and beside Au. In our tests it moved some heavy elements' by next to nothing, and Bi's in Bi₂Se₃ by over half.", "The remaining notes are on the crystal's structure and ground state.", "r²SCAN puts Cu's and Ag's filled d levels too high, so such a compound's gap is typically 1 to 2 eV too narrow, and can close."], "structure": {"cell": {"a": 7.08, "c": 7.847}, "sites": [["Ag", "2a", 0, 0, 0], ["Ag", "8g", 0.1178, 0.2703, 0.6039], ["Au", "2c", 0, 0.5, 0.25], ["F", "8g", 0.0248, 0.224, 0.2594], ["F", "8g", 0.1128, 0.3146, 0.9223]], "relaxed_in": "r²SCAN", "starting_structure": "a calculated one from the Alexandria database"}, "values": {"sites": {"Au": {"isomer_shift_mm_per_s": null, "quadrupole_splitting_mm_per_s": -2.31, "Vzz_1e21_V_per_m2": -21.8, "asymmetry": 0, "Vzz_axis": "along c"}}}, "ground_state": {"method": "r²SCAN", "program": "dft", "energy_above_hull_meV_per_atom": 45, "magnetic_order": "none"}, "notes_on_the_results": {"notes": ["The parameters are for atoms at rest. Velocities are for the γ ray of 77.3 keV. The splitting has the sign of eQVzz, for the ground level's tabulated quadrupole moment Q of +547 mb (Stone, IAEA, INDC(NDS)-0833, 2021).", "At Au the isomer shift comes out as −1.33 mm/s.", "By Löwdin's projections in the DFT code, Au's d orbitals hold 8.90 electrons, and dxy + dx²−y² − (dxz + dyz)/2 − dz² is −0.83, with z along the axis of Vzz. These counts move charge from anions to cations, so they compare only between sites with like neighbours, and to about 0.03 electron. A positive imbalance makes Vzz more positive, but uneven p orbitals, which aren't counted, often outweigh it.", "The isomer shift is against a source in Pt, from the density at the nucleus by a straight line that is fitted to the measured shifts of 12 sites. It misses those by nearly a fifth of their range, so the shift isn't given as a value."]}, "run_times": {"this_property": ["r²SCAN single point with electric field gradients (14 atoms, 192 k-points): 17 s on 4 vCPUs (Intel Xeon).", "r²SCAN single point (14 atoms, 192 k-points): 28 s on 4 vCPUs (AMD EPYC).", "Together these used 3.0 vCPU-minutes."]}}